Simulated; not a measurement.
{"reaction": "Si(GeH3)Cl3 → SiCl3 + GeH3", "what": "Loss of GeH3 from trichloro(germyl)silane as a radical, in the gas", "ligands": {"GeH3": "germyl"}, "about": "Each species is calculated as one uncharged molecule in vacuum, in its lowest form found, whatever its form in a real solid, liquid or vapour. Molecules are chosen to fill series, and some have never been made.", "series": ["Loss of GeH3 from M(GeH3)Cl3 as a radical, in the gas", "Loss of X from SiCl3X as a radical, in the gas", "Loss of GeH3 from Si(GeH3)Z3 as a radical, in the gas"], "method": {"program": "The DFT code, in Gaussian basis sets, with all electrons and scalar relativity (X2C).", "structures": "Shapes, conformers and spins were searched with the learned potential OrbMol-v2. The lowest few of each spin were then relaxed in PBE0-D3(BJ), which also gave the harmonic vibrations. That used x2c-TZVPPall on C and H, and the energies' basis on other atoms.", "energies": "Single points on those structures, each with a search for lower electronic states, in x2c-TZVPPall (quadruple zeta from K on) with added diffuse functions, and with no counterpoise correction. Open shells are unrestricted, and so is a singlet where that lowers it. Each species has the spin that is lowest in ωB97M-V, which is the main method. ωB97M(2) is a double hybrid.", "CCSD(T)": "On restricted Hartree–Fock orbitals, in x2c-TZVPPall, plus MP2's change on going to x2c-QZVPPall with added diffuse functions. Hf to Hg instead have cc-pwCVTZ-PP and cc-pwCVQZ-PP, with core potentials. The valence is correlated, with any shells just under it, and the rest is frozen. It isn't extrapolated to a complete basis.", "thermal_terms": "An ideal gas at 1 bar, of rigid rotors with PBE0-D3(BJ)'s unscaled harmonic vibrations. The entropy of modes under about 100 cm⁻¹ is damped by Grimme's formula. Only one conformer counts, so entropies and free energies of floppy molecules are rough. All the methods share these terms, and the spin–orbit shift.", "charges_and_bond_orders": "Intrinsic charges and spin populations come from the DFT code's own form of intrinsic atomic orbitals, and bond orders are Wiberg–Mayer indices in similar orbitals.", "spin_orbit_coupling": "Only degenerate radicals' first-order lowering is counted, from their PBE0 orbitals, or for a free atom from the DFT code's built-in PBE atom."}, "check_against_measurements": "On 36 measured main-group bond enthalpies (nearly all to H, halogens or alkyls, and none of them to Ga or In), ωB97M-V is off by a mean of 10 kJ/mol (3.1%), and passes the marks that were set beforehand. Its changes between like molecules are 18% off, and 40 of the 40 clear ones have the right sign. The other methods' mean errors are PBE0-D3(BJ) 4.7% on 39, r²SCAN-D4 5.4% on 39, ωB97M(2) 3.3%, CCSD(T) 3.3% on 38. Cases that the two ωB97M functionals were probably fitted to don't count for those.", "check_of_the_search": "Of 139 random reactions that were searched again, with 2.5 times the effort and other random starts, 0 of 263 species and 2 of 32 saddles came out over 4 kJ/mol lower. The largest fall in a barrier was 41 kJ/mol (13%). The reaction enthalpies moved by a mean of 0.1 kJ/mol (0.04%). That leaves out 1 whose repeat hadn't ended.", "products_less_reactants": {"enthalpy_at_298_K_kJ_per_mol": {"ωB97M-V": 307.6, "PBE0-D3(BJ)": 299.2, "r²SCAN-D4": 285.8, "ωB97M(2)": 313.4, "CCSD(T)": 311.3}, "agreement": "The 5 values agree on its sign. They span 28 kJ/mol, or 9% of ωB97M-V's.", "its_parts_kJ_per_mol": {"ωB97M-V electronic energy": 316.7, "spin–orbit shift": 0.0, "PBE0-D3(BJ) zero-point energy": -10.9, "heating to 298 K": 1.7}, "PBE0-D3(BJ)_entropy_at_298_K_J_per_mol_K": 165, "ωB97M-V_Gibbs_energy_at_1_bar_kJ_per_mol": {"298 K": 258, "500 K": 223, "700 K": 189}, "D3(BJ)_dispersion's_part_of_PBE0's_value_kJ_per_mol": 10.0}, "the_broken_bond_in_PBE0-D3(BJ)": {"ligand": "GeH3", "distances_Å": {"Si–Ge": 2.362}, "bond_order": 0.9, "relaxed_force_constant_N_per_m": 167, "ligand's_intrinsic_charge_e": 0.01, "ligand's_Bader_charge_e": 0.08, "electronic_energy_to_part_the_unrelaxed_fragments_kJ_per_mol": 308, "their_relaxation_afterwards_kJ_per_mol": {"the rest": -1, "the ligand": 0}}, "ceilings_on_the_rate": {"method": "A rough ceiling, as no path was searched: the equilibrium constant, times the rate at which the two products would rejoin if every collision of hard spheres 5 Å across did so, and at most kT/h. A barrier to rejoining, a change of spin or the need to line up makes the real rate lower, perhaps by powers of ten. It's the forward rate alone, in the high-pressure limit, so a small molecule at a reactor's pressure can be far slower, and a surface far faster. The rates aren't checked against measurements, and an error of 10 kJ/mol changes one 8-fold at 300 °C. The methods share their entropies, whose error can be tenfold too, and isn't in the spread.", "200 °C": {"log10_of_the_rate_per_s": {"ωB97M-V": -15.4, "PBE0-D3(BJ)": -14.5, "r²SCAN-D4": -13.0, "ωB97M(2)": -16.1, "CCSD(T)": -15.9}, "spread_across_methods_in_powers_of_ten": 3.0, "in_ωB97M-V": {"set_by": "the products' parting", "ΔH_kJ_per_mol": 306, "log10_of_the_prefactor_of_exp(−ΔH/RT)_per_s": 18.3}}, "300 °C": {"log10_of_the_rate_per_s": {"ωB97M-V": -9.5, "PBE0-D3(BJ)": -8.8, "r²SCAN-D4": -7.5, "ωB97M(2)": -10.1, "CCSD(T)": -9.9}, "spread_across_methods_in_powers_of_ten": 2.5, "in_ωB97M-V": {"set_by": "the products' parting", "ΔH_kJ_per_mol": 305, "log10_of_the_prefactor_of_exp(−ΔH/RT)_per_s": 18.2}}, "400 °C": {"log10_of_the_rate_per_s": {"ωB97M-V": -5.4, "PBE0-D3(BJ)": -4.7, "r²SCAN-D4": -3.7, "ωB97M(2)": -5.8, "CCSD(T)": -5.7}, "spread_across_methods_in_powers_of_ten": 2.1, "in_ωB97M-V": {"set_by": "the products' parting", "ΔH_kJ_per_mol": 303, "log10_of_the_prefactor_of_exp(−ΔH/RT)_per_s": 18.1}}}, "species": [{"species": "Si(GeH3)Cl3", "name": "trichloro(germyl)silane", "formula": "H3Cl3GeSi", "spin": "singlet", "starts_relaxed": {"by the learned potential": 16, "by DFT, until clearly higher": 4}, "in_PBE0-D3(BJ)": {"bonds_to_the_centre": [{"ligand": "GeH3", "count": 1, "distances_Å": {"Si–Ge": 2.362}, "bond_order": 0.9, "relaxed_force_constant_N_per_m": 167, "ligand's_intrinsic_charge_e": 0.01}, {"ligand": "Cl", "count": 3, "distances_Å": {"Si–Cl": 2.044}, "bond_order": 0.9, "relaxed_force_constant_N_per_m": 279, "ligand's_intrinsic_charge_e": -0.3}], "angles_degrees": {"Cl–Si–Cl": [108], "Cl–Si–Ge": [111]}, "centre's_charge_e": {"intrinsic": 0.89, "Bader": 2.18}, "dipole_moment_D": 1.58, "highest_filled_level_eV": -8.5, "orbital_gap_eV": 7.77, "zero_point_energy_kJ_per_mol": 76.7, "entropy_at_298_K_J_per_mol_K": 384, "strongest_harmonic_infrared_bands_[cm⁻¹,km/mol]": [[542, 106], [591, 239], [783, 175], [881, 62], [2173, 159]], "atoms_Å": "Si 0.000 0.000 0.000; Ge 0.590 -0.884 -2.110; H -0.681 -1.086 -2.926; H 1.516 0.103 -2.811; H 1.300 -2.216 -1.900; Cl -0.952 1.797 -0.208; Cl -1.252 -1.272 0.995; Cl 1.662 0.290 1.154"}}, {"species": "SiCl3", "name": "silicon trichloride", "formula": "Cl3Si", "spin": "doublet", "⟨S²⟩_in_ωB97M-V": 0.752, "starts_relaxed": {"by the learned potential": 16, "by DFT, until clearly higher": 3}, "in_PBE0-D3(BJ)": {"bonds_to_the_centre": [{"ligand": "Cl", "count": 3, "distances_Å": {"Si–Cl": 2.043}, "bond_order": 0.97, "relaxed_force_constant_N_per_m": 277, "ligand's_intrinsic_charge_e": -0.28}], "angles_degrees": {"Cl–Si–Cl": [109]}, "centre's_charge_e": {"intrinsic": 0.83, "Bader": 2.2}, "centre's_intrinsic_spin_population": 0.73, "dipole_moment_D": 0.56, "highest_filled_level_eV": -7.11, "orbital_gap_eV": 3.62, "zero_point_energy_kJ_per_mol": 13.2, "entropy_at_298_K_J_per_mol_K": 320, "strongest_harmonic_infrared_bands_[cm⁻¹,km/mol]": [[162, 2], [237, 5], [470, 19], [586, 336]], "atoms_Å": "Si 0.000 0.000 0.000; Cl 1.492 -1.090 -0.872; Cl 0.584 1.951 0.158; Cl -0.384 -0.747 1.862"}}, {"species": "GeH3", "name": "germyl radical", "formula": "H3Ge", "smiles": "[GeH3]", "spin": "doublet", "⟨S²⟩_in_ωB97M-V": 0.751}], "run_times": ["search over shapes, conformers and spins, with the learned potential OrbMol-v2, 3 runs (4 to 8 atoms): 11 to 15 s each on 4 vCPUs (AMD EPYC).", "PBE0-D3(BJ) relaxations and vibrations, in the DFT code, 3 runs (4 to 8 atoms): 54 to 514 s each on 4 vCPUs (AMD EPYC).", "single points in four functionals, with PBE0's charges and bond orders, in the DFT code, 3 runs (4 to 8 atoms): 15 to 88 s each on 4 vCPUs (AMD EPYC).", "CCSD(T) in a triple-zeta basis, and MP2 in a quadruple-zeta one, in the DFT code (8 atoms): 37 s on 16 vCPUs (AMD EPYC).", "CCSD(T) in a triple-zeta basis, and MP2 in a quadruple-zeta one, in the DFT code (4 atoms): 19 s on 8 vCPUs (AMD EPYC).", "CCSD(T) in a triple-zeta basis, and MP2 in a quadruple-zeta one, in the DFT code (4 atoms): 16 s on 4 vCPUs (AMD EPYC).", "PBE0-D3(BJ) single points of the two unrelaxed fragments, in the DFT code (4 atoms): 8 s on 4 vCPUs (AMD EPYC)."]}